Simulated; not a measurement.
{"formula": "Zr3TaC2N2", "space_group": "R-3m", "property": "orbital make-up of the electronic states", "method": {"name": "r²SCAN, with Löwdin's projections of the states", "program": "our DFT code", "known_error": "In our tests on 61 crystals, our DFT code and VASP agreed within 0.05 eV on a centre and 1 point on a share nine times in ten, but another choice of orbitals often changes a share by 10 to 60% of itself, and typically moves a centre by 0.1 eV, or by 0.3 for an early metal's d and 0.7 for a metal's p."}, "notes": ["Our DFT code projects the states on free atoms' orbitals, made orthogonal by Löwdin's method, and our own script averages over energy, so counts and shares are approximate.", "A shell's centre is the mean energy of the middle 80% of its filled states, over all its element's atoms, and its marks are the means around their 10% and 90% points. Its count includes its share of the bonds, so a formally empty shell has one too.", "What a shell has below the lowest energy that is counted, as in the 2s bands of N, O and F, is left out, so its count can be short.", "Energies are from the Fermi level, and states are counted down to −12 eV. A shell may have gaps between its marks, so its centre is a mean and needn't be a level. Weight in a distant band can pull a mark far out, and the centre too.", "Densities of states are of both spins, and are converged to about 5%, except beside narrow peaks and in dips. Those at the Fermi level are averaged over about 0.1 eV, so beside a steep edge they take in its tail.", "The rest of the states lies in shells that aren't named, such as most elements' outer s, or in no orbital, as between the atoms. Most metals' empty p shells aren't projected on, so their neighbours' counts and shares take in part of that weight.", "These states are calculated without spin–orbit coupling, which would split Ta 5d."], "values": {"filled_shells": {"Zr 4d": {"electrons_per_atom": 2.5, "centre_eV": -4.27, "lower_mark_eV": -7.1, "upper_mark_eV": -0.7}, "Ta 5d": {"electrons_per_atom": 3.5, "centre_eV": -4.29, "lower_mark_eV": -9.0, "upper_mark_eV": -1.2}, "C 2p": {"electrons_per_atom": 3.3, "centre_eV": -4.15, "lower_mark_eV": -6.1, "upper_mark_eV": -2.1}, "N 2p": {"electrons_per_atom": 4.2, "centre_eV": -5.16, "lower_mark_eV": -6.5, "upper_mark_eV": -3.4}}, "states_at_the_fermi_level_per_eV_per_atom": 0.29, "mean_states_per_eV_per_atom_in_ranges_from_the_fermi_level": {"−1.5 to 0 eV": 0.2, "−0.3 to 0 eV": 0.3, "0 to 0.3 eV": 0.29, "0 to 1.5 eV": 0.35}, "shares_at_the_fermi_level_percent": {"Zr 4d": 55, "Ta 5d": 19, "C 2p": 12, "N 2p": 10, "the rest": 4}, "states_at_the_fermi_level_per_eV_per_atom_of_its_element": {"Zr 4d": 0.43, "Ta 5d": 0.45, "C 2p": 0.13, "N 2p": 0.12}}, "structure": {"cell": {"a": 3.241, "c": 31.767}, "sites": [["Zr", "3a", 0, 0, 0], ["Zr", "6c", 0, 0, 0.2482], ["Ta", "3b", 0, 0, 0.5], ["C", "6c", 0, 0, 0.1271], ["N", "6c", 0, 0, 0.3746]], "relaxed_in": "r²SCAN", "starting_structure": "a calculated one, made by putting other elements into a structure from the Materials Project or the Crystallography Open Database and relaxing it with the learned potential PET-OMat"}, "ground_state": {"method": "r²SCAN", "program": "our DFT code", "energy_above_hull_meV_per_atom": 0, "magnetic_order": "none"}, "notes_on_the_results": {"notes": ["Within 1.5 eV of the Fermi level the density of states, per eV and atom and averaged over about 0.1 eV, is highest (0.43) at the upper end of that range. Within 1.5 eV of the Fermi level it is lowest (0.11) at −1.45 eV."]}, "run_times": {"this_property": ["Our DFT code, r²SCAN single point with density of states (8 atoms, 13×13×13 k-mesh, 23×23×23 k-mesh for the density of states): 30 s on 16 vCPUs (AMD EPYC)."]}}